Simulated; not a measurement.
{"formula": "Y4AlSn3", "space_group": "Pmm2", "property": "relaxed structure and formation energy", "method": {"name": "r²SCAN", "program": "dft", "known_error": "On alloys and other crystals with few anions or none in our tests, it missed measured formation enthalpies by 0.05 eV per atom and volumes by 1.5% on average. Its competing phases and elements may have used any of our builds. Put on one zero, their energies agreed within 0.13 meV per atom in nine of ten, but about one magnetic run in fifty ended in another state."}, "notes": ["The values with spin–orbit coupling rest on a further run, with no atom moved. All the others leave it out.", "The hull is built from a list of measured and predicted phases of these elements, in the same method. Most of those were relaxed by a learned potential and then loosely by DFT, which in a few left the potential's cell as it was.", "In our tests the cohesive energies of 22 transition metals missed by 0.4 eV per atom on average, and a compound carries its elements' errors in proportion.", "The states at the Fermi level are averaged over about 0.1 eV.", "A label such as Y1 counts that element's sites, in the structure's order.", "The formation energy is relative to hcp Y (ferromagnetic in r²SCAN, unlike the real metal; the moments lower that metal by about 40 meV per Y atom), fcc Al and grey Sn.", "Our list of phases has no other structure of this formula, so none was compared.", "r²SCAN puts grey tin, the reference for Sn, about 0.1 eV per atom too far below white tin, the metal (against the real difference in Mehl et al., arXiv:2010.07168). So a metal's formation energy can be about 0.1 eV too high for each Sn atom, as our fit to measured intermetallics also finds, with a wide scatter. That changes its energy above the hull only where elemental Sn is a competing phase."], "values": {"formation_energy_eV_per_atom": -0.78, "energy_above_hull_meV_per_atom": 44, "cohesive_energy_eV_per_atom": 4.51, "band_gap_eV": 0.0, "states_at_fermi_level_per_eV_per_atom": 0.57, "unenhanced_sommerfeld_coefficient_mJ_per_K2_per_mol_of_atoms": 1.34, "density_g_per_cm3": 5.68, "volume_Å3_per_atom": 26.98, "magnetic_order": "none", "formation_energy_with_spin_orbit_eV_per_atom": -0.781, "band_gap_with_spin_orbit_eV": 0.0, "states_at_fermi_level_with_spin_orbit_per_eV_per_atom": 0.57, "dimensions_of_bonding": 3, "is_polar": true, "nearest_neighbours_Å": {"Al–Sn": 2.8, "Sn–Sn": 2.97, "Y–Sn": 3.09, "Y–Al": 3.12}, "neighbours": {"Y1": "1 Al at 3.12 Å, 6 Sn (4 at 3.15 and 2 at 3.50 Å) and 2 Y at 3.81 Å", "Y2": "5 Sn (1 at 3.09 and 4 at 3.15 Å), 2 Al at 3.32 Å and 2 Y at 3.70 Å", "Y3": "7 Sn (4 at 3.13, 1 at 3.20 and 2 at 3.43 Å) and 2 Y at 3.81 Å", "Y4": "3 Sn (1 at 3.10 and 2 at 3.32 Å), 4 Al at 3.15 Å and 2 Y at 3.70 Å", "Al": "2 Sn at 2.80 Å (98° apart) and 7 Y (1 at 3.12, 4 at 3.15 and 2 at 3.32 Å)", "Sn1 and Sn3": "2 Sn at 2.97 Å and 7 Y at 3.09 to 3.50 Å", "Sn2": "2 Al at 2.80 Å (98° apart) and 7 Y (4 at 3.15, 1 at 3.20 and 2 at 3.32 Å)"}, "lowest_mixture_of_other_formulas": [{"formula": "Y5Sn4", "space_group": "Pnma", "share_of_atoms": 0.562, "formation_energy_eV_per_atom": -0.891, "structure_is_from": "the Materials Project"}, {"formula": "YSn", "space_group": "Cmcm", "share_of_atoms": 0.25, "formation_energy_eV_per_atom": -0.853, "structure_is_by_analogy": true}, {"formula": "YAl2", "space_group": "Fd-3m", "share_of_atoms": 0.188, "formation_energy_eV_per_atom": -0.581, "structure_is_from": "the Materials Project"}], "energy_above_that_mixture_meV_per_atom": 44}, "structure": {"cell": {"a": 4.228, "b": 4.509, "c": 11.322}, "sites": [["Y", "1a", 0, 0, 0], ["Y", "1b", 0, 0.5, 0.5095], ["Y", "1c", 0.5, 0, 0.28], ["Y", "1d", 0.5, 0.5, 0.7779], ["Al", "1a", 0, 0, 0.7248], ["Sn", "1b", 0, 0.5, 0.2363], ["Sn", "1c", 0.5, 0, 0.5622], ["Sn", "1d", 0.5, 0.5, 0.0516]], "relaxed_in": "r²SCAN", "before_relaxation": {"source": "a guess, made by putting other elements into a known structure and scaling its cell", "space_group": "Pmm2", "cell": {"a": 4.11, "b": 4.557, "c": 11.395}, "sites": [["Y", "1a", 0, 0, 0], ["Y", "1b", 0, 0.5, 0.4946], ["Y", "1c", 0.5, 0, 0.2759], ["Y", "1d", 0.5, 0.5, 0.7806], ["Al", "1a", 0, 0, 0.7044], ["Sn", "1b", 0, 0.5, 0.2142], ["Sn", "1c", 0.5, 0, 0.5633], ["Sn", "1d", 0.5, 0.5, 0.0638]]}}, "notes_on_the_results": {"notes": ["DFT reaches this structure both by itself and after a learned potential has taken the relaxation's first steps. No distortion of lower symmetry was looked for, except any that an order of spins or orbitals brings, so the crystal may be unstable against one.", "No lower state came from starting with parallel or opposed spins."]}, "run_times": {"relaxation_and_ground_state": ["The learned potential PET-MAD, first guess at the structure, which DFT may not use (8 atoms): 14 s on 4 vCPUs (AMD EPYC).", "r²SCAN single point, 12 runs (8 atoms): from 9 s (168 k-points, light settings) to 35 s (50 k-points, spin-polarised) on 4 vCPUs (AMD EPYC), summing to 5.0 min.", "r²SCAN relaxation, 3 runs (8 atoms, 6 steps): from 14 s (196 k-points) to 29 s (72 k-points, spin-polarised) on 16 vCPUs (AMD EPYC), summing to 66 s.", "r²SCAN single point with band energies (8 atoms, 200 k-points, bands at 207 k-points): 16 s on 16 vCPUs (AMD EPYC).", "r²SCAN single point with density of states (8 atoms, 96 k-points, 768-point k-mesh for the density of states): 11 s on 16 vCPUs (AMD EPYC).", "r²SCAN+SOC single point with density of states (8 atoms, 96 k-points, 768-point k-mesh for the density of states): 30 s on 16 vCPUs (AMD EPYC).", "Together these used 54 vCPU-minutes."]}}